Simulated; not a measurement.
{"formula": "NiRu2Ir6", "space_group": "C2/m", "property": "plasma frequency and Fermi velocity", "method": {"name": "r²SCAN", "program": "The DFT code and BoltzTraP2 26.3.1", "known_error": "In our tests on 28 metals, its plasma frequencies missed the measured ones by 13% in the median and were mostly too high, most of all in the magnets Fe and FeSn, at 1.7 and 2.6 times the measured."}, "notes": ["The sums over the Fermi surface are at 300 K, without spin–orbit coupling. The plasma frequency is Drude's, unscreened. All electrons are taken to have one mean free path λ, which isn't calculated. Correlations that make electrons heavier are left out."], "caution": "Some of these results are doubtful; see the notes after them.", "values": {"plasma_frequency_eV": 5.21, "rms_fermi_velocity_1e5_m_per_s": 3.99, "resistivity_times_mean_free_path_1e-16_ohm_m2": 7.99, "lowest_plasma_frequency_eV": 4.87, "highest_plasma_frequency_eV": 5.37, "resistivity_times_mean_free_path_along_best_axis_1e-16_ohm_m2": 7.38, "resistivity_times_mean_free_path_along_worst_axis_1e-16_ohm_m2": 8.82}, "structure": {"cell": {"a": 8.509, "b": 3.791, "c": 8.057, "beta": 108.5}, "sites": [["Ni", "2a", 0, 0, 0], ["Ru", "4i", 0.3324, 0, 0.7813], ["Ir", "4i", 0.0004, 0, 0.3312], ["Ir", "4i", 0.3292, 0, 0.4408], ["Ir", "4i", 0.3328, 0, 0.1073]], "relaxed_in": "r²SCAN", "starting_structure": "a calculated one from the Alexandria database"}, "ground_state": {"method": "r²SCAN", "program": "dft", "energy_above_hull_meV_per_atom": 30, "magnetic_order": "none"}, "notes_on_the_results": {"notes": ["The plasma frequency is 4.87 eV at 4° from c and 5.37 across that direction, with a root mean square of 5.21. On their own k-mesh, these sums have 0.89 states per eV and atom at the Fermi level.", "The resistivity times λ is 7.38 × 10⁻¹⁶ Ω m² along b, 7.90 normal to the bc plane and 8.82 along c, with a harmonic mean of 7.99.", "A check of the slopes at some points suggests that the interpolation makes the plasma frequency about 4% too low."]}, "run_times": {"this_property": ["r²SCAN single point with band energies, 21 runs (9 atoms, 384 k-points): from 13 s (bands at 184 k-points) to 26 s (bands at 1,136 k-points) on 16 vCPUs, summing to 6.7 min.", "BoltzTraP2, band interpolation and Boltzmann transport, 3 runs (9 atoms, 9 bands): from 6 s (184 irreducible k-points) to 10 s (1,320 irreducible k-points) on 4 vCPUs (AMD EPYC), summing to 23 s.", "BoltzTraP2, band interpolation and Boltzmann transport, 2 runs (9 atoms, 9 bands): 67 s (3,629 irreducible k-points) and 5.5 min (10,226 irreducible k-points) on 32 vCPUs (AMD EPYC).", "Together these used 5.3 vCPU-hours."]}}